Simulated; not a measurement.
{"formula": "BaI2", "space_group": "Pnma", "property": "relaxed structure and ground state", "method": {"name": "PBE", "program": "VASP 6.6.1", "in_general": "The crystal is relaxed with density functional theory in VASP, a plane-wave PAW code, using PBE, a GGA functional, with spin. DFT starts from a learned potential's guess (PET-MAD or PET-OMat) where that lies near the starting structure, and from the starting structure too where the guess goes far. A few collinear magnetic orders are tried wherever a moment survives, and the relaxation keeps the starting symmetry unless such an order lowers it. All this is at 0 K, for perfectly ordered crystals, without zero-point energy, spin–orbit coupling, a Hubbard U or long-range dispersion forces. VASP gives the energies, forces and stresses, and our own optimiser moves the atoms and the cell, with the stress corrected for the finite cutoff.", "caveats": ["Spin–orbit coupling, which is left out, may narrow this gap. In our tests on 207 iodides, pooled over methods from PBE and r²SCAN to hybrids and G₀W₀, it took 0.2 eV off the gap in the median, and up to 0.5."]}, "values": {"volume_Å3_per_atom": 44.01, "density_g_per_cm3": 4.92, "formation_energy_eV_per_atom": -1.815, "band_gap_eV": 3.52, "least_direct_gap_eV": 3.52, "magnetic_order": "none"}, "structure": {"cell": {"a": 8.972, "b": 5.429, "c": 10.841}, "sites": [["Ba", "4c", 0.2436, 0.25, 0.1093], ["I", "4c", 0.018, 0.25, 0.8371], ["I", "4c", 0.1415, 0.25, 0.4234]], "relaxed_in": "PBE", "starting_structure": "a measured one from the Crystallography Open Database", "before_relaxation": {"space_group": "Pnma", "cell": {"a": 8.922, "b": 5.304, "c": 10.695}, "sites": [["Ba", "4c", 0.2366, 0.25, 0.1215], ["I", "4c", 0.029, 0.25, 0.8387], ["I", "4c", 0.1393, 0.25, 0.4265]]}}, "measured": ["Measured at an unlisted temperature: a = 8.922 Å, b = 5.304 Å and c = 10.695 Å (Brackett et al., Journal of Physical Chemistry 67, 2132, 1963; COD 1527184). The relaxed volume is 4.3% larger. In the measured cell, the relaxed fractional coordinates put every atom within 0.15 Å of its measured place."], "notes_on_the_results": {"notes": ["Relaxed BaI₂: space group Pnma, 12 atoms in the primitive cell, 44.01 Å³ per atom, 4.92 g/cm³", "Neighbours: Ba has 9 I (7 at 3.53 to 3.64 and 2 at 4.25 Å). I1 has 5 Ba (1 at 3.58, 2 at 3.64 and 2 at 4.25 Å). I2 has 4 Ba (3 at 3.53 and 1 at 3.59 Å).", "Formation energy: −1.815 eV per atom, from bcc Ba (space group Im-3m) and solid I₂ (space group Cmce).", "Magnetism: no moments survive from a start with parallel spins.", "Band gap (PBE): 3.52 eV, direct, at Γ. The valence bands are as high at a point near k = (0.33, 0.22, 0), to within 0.01 eV. Spin–orbit coupling, which is left out, may narrow this gap. In our tests on 207 iodides, pooled over methods from PBE and r²SCAN to hybrids and G₀W₀, it took 0.2 eV off the gap in the median, and up to 0.5. Here k is in the reciprocal axes of the conventional cell."]}, "run_times": {"this_calculation": ["VASP, PBE single point (12 atoms, 12 k-points, spin-polarised, light settings): 67 s on 16 vCPUs (AMD EPYC).", "The learned potential PET-OMat, finite-difference Hessian to precondition DFT's relaxation, 2 runs (12 atoms): 10 to 12 s each on 4 vCPUs (AMD EPYC).", "VASP, PBE relaxation, 2 runs (12 atoms): 3.0 min (12 k-points, 5 steps) and 4.1 min (54 k-points, 3 steps) on 16 vCPUs (AMD EPYC).", "VASP, PBE single point with band energies (12 atoms, 24 k-points, bands at 72 k-points): 3.4 min on 16 vCPUs (AMD EPYC).", "Together these used 3.1 vCPU-hours."]}}